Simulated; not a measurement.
{"formula": "TiSn", "space_group": "Pnma", "property": "band gap", "method": {"name": "HSE06, without phonons or spin–orbit coupling", "program": "dft", "known_error": "In our tests HSE06 closed several narrow gaps, of up to 0.3 eV, and an optical one of 0.75 eV. A zero can also be false where the real crystal has a lower symmetry."}, "structure": {"cell": {"a": 7.087, "b": 4.177, "c": 5.453}, "sites": [["Ti", "4c", 0.1877, 0.25, 0.1515], ["Sn", "4c", 0.0482, 0.25, 0.6795]], "relaxed_in": "r²SCAN", "starting_structure": "a guess, made by putting other elements into a structure that a learned potential had relaxed, and scaling its cell"}, "values": {"band_gap_eV": 0.0, "band_gap_with_spin_orbit_eV": null}, "ground_state": {"method": "r²SCAN", "program": "dft", "energy_above_hull_meV_per_atom": 181, "band_gap_eV": 0.0, "band_gap_with_spin_orbit_eV": 0.0, "magnetic_order": "none"}, "notes_on_the_results": {"notes": ["HSE06 with spin–orbit coupling wasn't run, since so plain a metal would have no gap with it either."]}, "run_times": {"this_property": ["HSE06 single point with band energies (8 atoms, 108 k-points, bands at 15 k-points): 35 s on 16 vCPUs (AMD EPYC)."]}}